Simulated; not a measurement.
{"formula": "Mn2GeS4", "space_group": "Pnma", "property": "Bader charges", "method": {"name": "r²SCAN, with Bader's analysis of the density", "program": "our DFT code", "known_error": "In our tests on over 100 crystals, our DFT code's and VASP's mean charges of an element differed by 0.01 e in the median, and by about 0.3 e at most, in perchlorates, where our DFT code's match a calculation with all the electrons."}, "notes": ["A Bader charge is not an oxidation state: in a salt it's usually smaller, and in an alloy it also counts how the atoms share the space.", "Our own script averages the atoms' charges, and gives any maximum of the density on a bond between two like atoms of a non-metal or metalloid to those atoms.", "The remaining notes are on the crystal's structure and ground state.", "r²SCAN can choose the wrong magnetic order, or give one to a crystal that really has none."], "caution": "The crystal's structure or ground state is in some doubt; see the notes after the results.", "values": {"mean_charges_e": {"Mn": 1.3, "Ge": 1.43, "S": -1.01}, "mean_basin_volumes_Å3": {"Mn": 11.7, "Ge": 12.9, "S": 26.3}}, "structure": {"cell": {"a": 12.717, "b": 7.403, "c": 6.021}, "sites": [["Mn", "4a", 0, 0, 0], ["Mn", "4c", 0.2287, 0.25, 0.4933], ["Ge", "4c", 0.4105, 0.25, 0.9146], ["S", "4c", 0.0702, 0.25, 0.7426], ["S", "4c", 0.4073, 0.25, 0.2789], ["S", "8d", 0.1677, 0.5157, 0.2495]], "relaxed_in": "r²SCAN", "starting_structure": "a calculated one from the Materials Project"}, "ground_state": {"method": "r²SCAN", "program": "our DFT code", "energy_above_hull_meV_per_atom": 0, "magnetic_order": "antiferromagnetic"}, "notes_on_the_results": {"notes": ["The remaining notes are on the crystal's structure and ground state.", "Without a U, the gap in r²SCAN of a compound with moments on an open d shell can be several times too narrow."]}, "run_times": {"this_property": ["Our DFT code, r²SCAN single point with Bader charges (28 atoms, 90 k-points, spin-polarised): 60 s on 16 vCPUs (AMD EPYC)."]}}